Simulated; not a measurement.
{"material": "amorphous SiO₂/largely crystalline HfO₂ with an oxide layer of 50% Mg and 50% Po, at 10.9×10¹⁴ cations/cm²", "family": "thinner and thicker dipole layers between amorphous silica and largely crystalline hafnia", "design": {"dopant": "Mg", "codopant": "Po", "share": 50, "cations": 12}, "added_cations_1e14_per_cm2": {"Mg": 5.44, "Po": 5.44}, "method": "Learned potentials made this structure. NEP89 quenched the two films, and PET-MAD relaxed them, and then, with every mass set to 25 u, melted the middle of the stack at 5000 K, held it at 3200 K for 4.5 ps, cooled it to 1400 K in 9 ps and then to 100 K, and relaxed it. r²SCAN at 500 eV (PAW, Γ point, dipole correction) then relaxed it for up to 12 steps, towards 0.12 eV/Å. Atoms tagged 0 stayed where the potentials put them, and those tagged 2 moved as one body. The undoped stacks' and crystalline oxides' values were calculated beforehand in the DFT code, with the same PAW files. A threshold shift is the vacuum step of a blank, which is the same stack with a layer of HfO₂, less this stack's. The blank's layer has as many cations as this one. What HSE06 adds to the blank is taken from a blank with eight. No cell was tested for whether bonds still join the silica to the hafnia.", "check_against_measurements": "At this dose the method failed its check. With La, Al and Y, mean shifts from the blank were 0.37 V off, where predicting no shift gives 0.29, though the three came out in the measured order. From the stack with no layer, which wasn't the check's zero, they were 0.20 V off. The measured values were interpolated or scaled from other doses, and the other elements and quantities are unchecked at this one. Measured with Mg alone, in other stacks: −0.2 V (Ritzenthaler et al., ICICDT 2015) and −0.5 V (Sato et al., VLSI Symposium 2008), both at unknown doses. No measured shift was compared for Po.", "limits": "There is no silicon channel, gate metal or fixed charge, and the layer was put at the interface by hand. The potentials have no explicit long-range electrostatics. PET-MAD's energies favour large dipoles more than r²SCAN's do, so it probably exaggerates differences between layers. The slab's free faces can set its gap. The melt's height is fixed by an assumed volume for each oxide, which the added thickness mostly repeats.", "note": "This is one small glass. Its step scatters from glass to glass by 0.6 to 1.2 V, depending on the layer, so only the mean of many is a prediction. A state's shares are as the DFT code divides it among the atoms, and another division would give other shares.", "zero_of_the_shifts": "The blank only adds HfO₂ to HfO₂, which should shift nothing, yet its vacuum step lies 0.41 ± 0.05 V from that of the stack with no layer, for an unknown cause. So the zero of these shifts is unsure by about that much, and those from the blank were mostly more negative than the measured ones.", "threshold_shift_of_all_cells_V": {"mean": -0.661, "standard_error": 0.072, "cells": 127, "mean_from_the_stack_with_no_layer": -0.252}, "r2SCAN": {"vacuum_step_hafnia_less_silica_eV": -0.653, "slab_gap_eV": 2.938, "highest_filled_state_shares": {"Si": 0.05, "O": 0.94, "Hf": 0.0, "Po": 0.0, "Mg": 0.01}, "lowest_empty_state_shares": {"Si": 0.03, "O": 0.51, "Hf": 0.01, "Po": 0.45, "Mg": 0.0}, "threshold_shift_V": -0.776, "largest_force_left_eV_per_angstrom": 0.095, "dopants": {"Mg": {"effective_coordination_number": 4.67, "oxygen_bond_angstrom": 2.04, "share_of_its_oxygens_on_Si": 0.38, "share_of_its_oxygens_on_Hf": 0.62}, "Po": {"effective_coordination_number": 3.62, "oxygen_bond_angstrom": 2.083, "share_of_its_oxygens_on_Si": 0.29, "share_of_its_oxygens_on_Hf": 0.57}}, "Si_O_Si_bridges": 40, "oxygens_on_one_Si": 16, "O_O_bonds": 0}, "structure_from_the_learned_potentials": {"cell_angstrom": [10.5, 10.5, 30.0], "elements": "Si Si O O O Si O Si Si O O Si O O Si O O O O O O Si O O Si Si Si Si O O O Si O O O O Si O Si O O O O O Si O O O Si O O Si O Si O O Si O O O Si O Si O O O O O Si O Si O O O O Hf O Hf O Hf O O Hf O Hf Hf O O Hf O O O Hf O Hf O Hf O O O Hf O Hf O Hf Hf O Hf O O O O O O O O O O O O Hf O O O O Hf Hf O O Hf O O O Hf Hf Hf O Hf O O Hf O O O Po O Po O O Po O O O O O O Mg O O O Mg Po O O Mg Mg Mg O O Mg O O Po Po", "tags": "011011000100011110110110101111011001110111111100100100111010000011000100212111112222122221121212211111221112212111212121221212121222212221112211111111111111111111111111111111", "positions_angstrom": [[5.265, 9.789, 6.292], [7.474, 5.821, 9.407], [0.738, 7.322, 15.986], [4.364, 3.748, 6.697], [8.507, 5.159, 10.488], [4.904, 3.167, 12.537], [2.082, 4.79, 7.347], [4.171, 7.804, 8.305], [0.012, 1.104, 7.019], [3.069, 9.804, 12.028], [4.382, 6.175, 8.025], [0.307, 8.926, 6.027], [2.952, 1.602, 7.502], [10.359, 8.075, 12.039], [10.164, 9.184, 10.835], [9.219, 8.747, 14.585], [5.15, 7.398, 12.852], [5.263, 8.869, 7.669], [9.905, 2.899, 10.967], [7.705, 7.508, 12.658], [6.665, 4.502, 8.818], [2.775, 9.449, 10.467], [1.794, 2.919, 9.267], [0.81, 10.486, 6.13], [8.008, 7.708, 14.251], [8.231, 9.89, 6.264], [0.478, 6.528, 12.292], [6.402, 7.822, 11.701], [7.698, 2.024, 15.414], [6.412, 0.396, 13.785], [0.596, 0.721, 8.517], [4.929, 3.548, 16.406], [4.102, 1.708, 12.458], [3.448, 6.298, 5.656], [4.139, 8.991, 5.366], [6.041, 9.307, 11.37], [7.162, 1.749, 13.871], [7.518, 2.167, 10.255], [2.056, 1.378, 8.835], [9.992, 6.036, 13.469], [9.249, 8.327, 9.827], [4.521, 2.555, 15.229], [6.544, 6.834, 10.34], [3.874, 4.262, 13.12], [9.943, 4.436, 10.378], [8.468, 1.802, 12.824], [1.498, 8.148, 5.236], [10.365, 4.466, 8.824], [8.777, 1.702, 11.24], [6.758, 9.815, 5.606], [2.825, 8.132, 7.447], [6.262, 3.142, 9.72], [8.307, 6.558, 8.117], [2.994, 7.885, 5.839], [3.713, 8.278, 9.816], [2.963, 0.439, 9.77], [5.088, 7.99, 14.468], [8.932, 0.849, 6.656], [1.185, 9.23, 10.268], [9.318, 9.075, 5.338], [3.603, 5.219, 6.917], [0.397, 2.699, 6.908], [4.455, 2.186, 7.303], [5.073, 0.924, 6.466], [5.36, 3.575, 10.998], [0.498, 5.411, 11.121], [5.297, 2.321, 8.702], [10.45, 8.149, 7.446], [1.056, 3.74, 8.017], [1.951, 6.784, 12.824], [9.045, 8.014, 8.275], [8.076, 9.159, 7.697], [2.256, 5.667, 24.704], [2.036, 7.07, 20.709], [9.252, 5.667, 24.701], [5.818, 8.818, 19.024], [0.622, 0.184, 13.489], [3.852, 5.847, 20.658], [0.653, 4.562, 15.586], [7.56, 0.713, 20.621], [9.245, 2.857, 24.76], [2.251, 0.416, 24.71], [0.503, 1.708, 24.338], [0.507, 0.455, 22.754], [7.489, 1.018, 17.19], [9.259, 9.546, 23.241], [9.257, 0.418, 24.712], [0.502, 3.181, 22.952], [4.004, 6.957, 24.336], [8.1, 6.306, 15.149], [9.306, 1.683, 20.635], [5.754, 8.107, 24.763], [5.765, 3.356, 19.516], [5.75, 0.416, 24.697], [0.325, 5.865, 17.214], [7.512, 0.449, 22.754], [2.255, 4.294, 23.233], [9.58, 7.03, 20.637], [1.147, 1.834, 19.607], [5.994, 1.917, 20.877], [3.976, 6.38, 17.202], [5.908, 10.118, 17.182], [9.25, 4.292, 23.234], [7.49, 5.703, 22.754], [0.485, 5.644, 20.684], [2.443, 8.548, 19.348], [9.167, 9.69, 21.097], [5.747, 4.296, 23.237], [2.256, 2.859, 24.761], [7.229, 7.443, 19.593], [2.254, 8.109, 24.762], [6.03, 4.757, 16.505], [0.216, 4.574, 18.929], [4.308, 7.613, 19.758], [7.509, 8.427, 22.951], [4.361, 5.013, 18.883], [5.749, 5.664, 24.715], [3.918, 10.119, 18.934], [3.992, 0.447, 22.749], [7.68, 9.967, 18.9], [5.755, 9.538, 23.233], [5.747, 2.857, 24.761], [9.214, 7.039, 17.818], [4.005, 8.423, 22.944], [0.488, 9.298, 19.17], [3.999, 1.707, 24.33], [0.396, 0.345, 20.626], [4.001, 3.171, 22.936], [5.619, 4.746, 21.116], [7.503, 6.956, 24.338], [0.507, 8.427, 22.941], [0.509, 5.704, 22.749], [7.497, 3.177, 22.942], [9.085, 8.406, 19.359], [0.507, 6.96, 24.332], [2.256, 9.545, 23.235], [4.008, 5.7, 22.752], [7.397, 5.927, 17.52], [1.318, 10.034, 15.982], [3.812, 2.425, 19.89], [7.5, 1.71, 24.332], [9.259, 8.107, 24.764], [3.305, 8.455, 17.238], [7.518, 2.141, 18.816], [2.326, 3.173, 18.76], [6.614, 8.253, 14.907], [0.381, 1.334, 15.783], [5.867, 9.747, 20.923], [9.296, 4.496, 21.171], [0.81, 8.611, 14.468], [9.424, 0.663, 17.138], [2.261, 9.887, 21.028], [5.218, 2.569, 17.672], [6.322, 3.058, 13.32], [1.966, 1.96, 16.946], [4.224, 6.771, 15.109], [2.878, 3.619, 14.81], [8.962, 4.657, 16.818], [1.634, 2.467, 13.983], [7.413, 4.718, 19.109], [4.202, 0.649, 20.743], [1.922, 1.307, 12.378], [2.086, 6.486, 18.136], [5.794, 7.256, 17.505], [3.667, 6.13, 13.186], [9.094, 3.369, 19.528], [7.722, 5.861, 20.788], [2.277, 4.51, 21.012], [3.504, 4.497, 16.46], [4.986, 10.357, 12.669], [4.236, 9.37, 14.612], [9.491, 0.198, 10.998], [3.893, 10.357, 16.667], [9.238, 4.554, 14.757]]}, "structure_after_r2SCAN": {"cell_angstrom": [10.5, 10.5, 30.0], "elements": "Si Si O O O Si O Si Si O O Si O O Si O O O O O O Si O O Si Si Si Si O O O Si O O O O Si O Si O O O O O Si O O O Si O O Si O Si O O Si O O O Si O Si O O O O O Si O Si O O O O Hf O Hf O Hf O O Hf O Hf Hf O O Hf O O O Hf O Hf O Hf O O O Hf O Hf O Hf Hf O Hf O O O O O O O O O O O O Hf O O O O Hf Hf O O Hf O O O Hf Hf Hf O Hf O O Hf O O O Po O Po O O Po O O O O O O Mg O O O Mg Po O O Mg Mg Mg O O Mg O O Po Po", "tags": "011011000100011110110110101111011001110111111100100100111010000011000100212111112222122221121212211111221112212111212121221212121222212221112211111111111111111111111111111111", "positions_angstrom": [[5.265, 9.789, 6.292], [7.497, 5.804, 9.394], [1.104, 7.27, 15.857], [4.364, 3.748, 6.697], [8.525, 5.146, 10.482], [5.008, 3.132, 12.55], [2.082, 4.79, 7.347], [4.171, 7.804, 8.305], [0.012, 1.104, 7.019], [3.181, 9.823, 11.997], [4.382, 6.175, 8.025], [0.307, 8.926, 6.027], [2.952, 1.602, 7.502], [10.431, 8.079, 11.996], [10.22, 9.2, 10.807], [9.334, 8.722, 14.58], [5.269, 7.329, 12.798], [5.263, 8.869, 7.669], [9.95, 2.9, 10.939], [7.835, 7.457, 12.604], [6.665, 4.502, 8.818], [2.831, 9.452, 10.463], [1.801, 2.92, 9.264], [0.81, 10.486, 6.13], [8.15, 7.666, 14.195], [8.231, 9.89, 6.264], [0.628, 6.573, 12.218], [6.51, 7.792, 11.676], [7.932, 2.035, 15.332], [6.53, 0.386, 13.781], [0.596, 0.721, 8.517], [5.301, 3.507, 16.288], [4.244, 1.669, 12.439], [3.448, 6.298, 5.656], [4.139, 8.991, 5.366], [6.17, 9.287, 11.375], [7.295, 1.736, 13.838], [7.55, 2.17, 10.222], [2.056, 1.378, 8.835], [10.251, 6.124, 13.499], [9.294, 8.325, 9.818], [4.753, 2.444, 15.229], [6.585, 6.822, 10.317], [3.974, 4.19, 13.188], [9.964, 4.436, 10.375], [8.573, 1.778, 12.771], [1.498, 8.148, 5.236], [10.365, 4.466, 8.824], [8.825, 1.696, 11.182], [6.758, 9.815, 5.606], [2.825, 8.132, 7.447], [6.279, 3.138, 9.709], [8.307, 6.558, 8.117], [2.994, 7.885, 5.839], [3.75, 8.273, 9.813], [2.983, 0.445, 9.755], [5.226, 7.909, 14.4], [8.932, 0.849, 6.656], [1.244, 9.236, 10.248], [9.318, 9.075, 5.338], [3.603, 5.219, 6.917], [0.397, 2.699, 6.908], [4.455, 2.186, 7.303], [5.073, 0.924, 6.466], [5.409, 3.58, 11.004], [0.535, 5.391, 11.116], [5.297, 2.321, 8.702], [10.45, 8.149, 7.446], [1.056, 3.74, 8.017], [2.136, 6.857, 12.616], [9.045, 8.014, 8.275], [8.076, 9.159, 7.697], [2.636, 5.565, 24.596], [2.416, 6.969, 20.624], [9.632, 5.565, 24.592], [6.163, 8.78, 18.927], [0.757, 0.101, 13.217], [4.234, 5.785, 20.571], [0.939, 4.516, 15.469], [7.92, 0.651, 20.559], [9.625, 2.756, 24.652], [2.631, 0.315, 24.602], [0.883, 1.607, 24.23], [0.887, 0.353, 22.646], [7.648, 1.143, 17.179], [9.638, 9.444, 23.132], [9.637, 0.316, 24.603], [0.882, 3.079, 22.843], [4.384, 6.855, 24.228], [8.295, 6.263, 15.07], [9.703, 1.598, 20.601], [6.133, 8.005, 24.655], [6.146, 3.281, 19.47], [6.129, 0.314, 24.588], [0.643, 5.831, 17.096], [7.892, 0.348, 22.645], [2.635, 4.192, 23.124], [9.974, 6.956, 20.42], [1.613, 1.743, 19.558], [6.306, 1.824, 20.842], [4.316, 6.291, 17.14], [6.176, 10.122, 17.066], [9.629, 4.19, 23.126], [7.87, 5.601, 22.646], [0.843, 5.569, 20.58], [2.784, 8.475, 19.296], [9.524, 9.594, 20.961], [6.127, 4.195, 23.128], [2.636, 2.757, 24.652], [7.595, 7.388, 19.437], [2.634, 8.007, 24.654], [6.267, 4.83, 16.335], [0.544, 4.498, 18.804], [4.665, 7.519, 19.631], [7.888, 8.325, 22.843], [4.729, 4.919, 18.814], [6.129, 5.563, 24.606], [4.266, 10.027, 18.844], [4.372, 0.346, 22.64], [7.993, 9.95, 18.763], [6.135, 9.436, 23.125], [6.126, 2.755, 24.652], [9.545, 7.02, 17.652], [4.385, 8.322, 22.835], [0.851, 9.245, 19.037], [4.379, 1.606, 24.222], [0.762, 0.278, 20.531], [4.381, 3.069, 22.827], [6.016, 4.672, 21.008], [7.883, 6.854, 24.23], [0.887, 8.325, 22.833], [0.888, 5.602, 22.641], [7.876, 3.075, 22.833], [9.433, 8.388, 19.214], [0.887, 6.859, 24.224], [2.636, 9.443, 23.126], [4.388, 5.598, 22.644], [7.709, 5.934, 17.42], [1.335, 10.053, 15.877], [4.269, 2.295, 19.508], [7.879, 1.609, 24.224], [9.639, 8.005, 24.655], [3.574, 8.377, 17.16], [7.883, 2.105, 18.921], [2.648, 3.194, 18.708], [6.745, 8.193, 14.834], [0.497, 1.394, 15.754], [6.242, 9.656, 20.814], [9.664, 4.427, 21.056], [0.904, 8.625, 14.401], [9.667, 0.985, 17.24], [2.624, 9.786, 20.926], [5.978, 2.548, 17.447], [6.456, 3.052, 13.288], [2.118, 2.09, 16.748], [4.38, 6.686, 15.052], [3.006, 3.437, 14.961], [9.253, 4.618, 16.687], [1.801, 2.39, 13.929], [7.761, 4.69, 18.957], [4.577, 0.605, 20.636], [2.053, 1.313, 12.301], [2.406, 6.342, 18.043], [6.096, 7.245, 17.399], [3.756, 6.058, 13.156], [9.491, 3.266, 19.457], [8.108, 5.799, 20.666], [2.663, 4.385, 20.824], [3.832, 4.347, 16.512], [5.104, 10.33, 12.657], [4.389, 9.299, 14.566], [9.525, 0.203, 10.912], [4.177, 10.246, 16.608], [9.508, 4.57, 14.667]]}, "run_times": ["melt and quench of 2 cells with the learned potential PET-MAD, 64 runs (174 atoms): 2,159 to 5,844 s each on 4 vCPUs (AMD EPYC, Intel Xeon).", "r²SCAN relaxation, 128 runs (174 atoms): 508 to 2,954 s each on 16 vCPUs (AMD EPYC, Intel Xeon).", "HSE06 single point, 4 runs (174 atoms): 959 to 1,443 s each on 16 vCPUs (AMD EPYC)."]}